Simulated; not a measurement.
{"material": "CoZn₁₃ on Si(110)", "family": "metallic compounds on silicon and germanium", "design": {"semiconductor": "Si", "face": "(110)", "contact": "CoZn13"}, "name": "CoZn₁₃ on Si(110)", "semiconductor": "Si", "semiconductor_face": "(110)", "contact": "CoZn13", "contact_structure": "relaxed from COD 2310277", "contact_space_group": "C2/m", "spin": "none, so any magnetic order is left out", "terminating_element": null, "segregated_element": null, "method": "Periodic cells of alternating semiconductor and contact, each with two interfaces and its own orientation of the contact, which takes the strain. The learned potential PET-MAD chose each cell's endings and arrangement. Our DFT code then relaxed all but the semiconductor's middle in r²SCAN (PAW, 480 eV). A barrier joins r²SCAN's Fermi level to the bulk's HSE06 band edges through the electrostatic potential in that middle, with spin–orbit coupling in the valence edge. It and the interface energy are means of the cell's two interfaces. The interface energy is against the bulk semiconductor and the strained contact, whose strain energy is the learned potential's, at the chemical potentials given, which are in the middle of any range that is left free, and against the pure element for any added atoms. That with no reservoir has each cell at the potentials that favour it least, of those that the two crystals allow. A relaxation has settled once its forces are under 0.12 eV/Å and the next step promises under 0.03 eV, or once they are under 0.35 eV/Å and two steps have gained under 0.03 eV.", "check_against_measurements": {"summary": "This method failed its comparison with measurements on such contacts. Against published barriers of 12 compound contacts on Si and Ge, half of them sputtered nitrides and most with one reading, it was 0.30 eV off (root mean square). The difference between two contacts was 0.36 eV off, which is worse than the 0.26 eV of predicting none, and had the right sign in only 7 of 18 pairs that differ by 0.2 eV or more. Three of the nitrides, including the worst miss, had an amorphous layer at the interface, which the calculation lacks, but it fails without them too. SiGe and interface energies are unchecked. So these values are this method's, and aren't known to be a real contact's.", "properties": {}}, "notes": ["with one cell, the barrier is that of the arrangement found, and another search could give a different one", "every interface is clean and at 0 K; the search lets the outer 3 to 4 Å of each crystal mix, which for a reactive metal can take up most or all of the contact, as that may be only 11 Å thick", "the search is short and can miss the lowest arrangement, and the barriers have no image lowering or band bending", "the k-mesh is shifted to leave out the zone's centre, so states at a band's very edge aren't sampled; a negative barrier means that the Fermi level lies in the band, and its size is rough", "VASP supplied the band edges' small steps from the k-mesh to the true extrema, and the spin–orbit shift"], "electron_barrier_eV": 0.53, "hole_barrier_eV": 0.59, "hse06_band_gap_eV": 1.12, "interface_energy_J_per_m2": 0.88, "interface_energy_with_no_reservoir_J_per_m2": 1.15, "values_are": "means over the cells", "cells_without_a_result": 0, "barrier_standard_error_eV": 0.14, "barrier_standard_error_is": "from the 0.14 eV by which such a contact's cells usually scatter", "chemical_potentials_against_the_elements_eV": {"Si": 0.0, "Co": -0.35, "Zn": -0.03}, "cells": [{"contact_face": "(001)", "contact_strains_percent": [3.4, 2.7], "area_angstrom2": 41.8, "formula": "Co7Si52Zn39", "electron_barrier_eV": 0.53, "hole_barrier_eV": 0.59, "interface_energy_J_per_m2": 0.88, "k_mesh": [4, 4, 1], "largest_force_eV_per_angstrom": 0.102, "relaxation_settled": true, "thickest_mixed_layer_angstrom": 0.9, "contact_atoms": 46, "contact_atoms_over_3.6_angstrom_from_the_semiconductors": 29, "structure_from_the_learned_potential": {"lattice_angstrom": [[3.846, 5.44, 0.0], [-3.846, 5.44, 0.0], [-2.024, 0.729, 39.86]], "species": ["Zn", "Zn", "Zn", "Zn", "Zn", "Zn", "Zn", "Zn", "Co", "Si", "Si", "Si", "Si", "Co", "Co", "Si", "Si", "Si", "Si", "Si", "Si", "Si", "Si", "Si", "Si", "Si", "Si", "Si", "Si", "Si", "Si", "Si", "Si", "Si", "Si", "Si", "Si", "Si", "Si", "Si", "Si", "Si", "Si", "Si", "Si", "Si", "Si", "Si", "Si", "Si", "Si", "Si", "Si", "Si", "Si", "Si", "Si", "Si", "Si", "Co", "Si", "Si", "Si", "Si", "Co", "Zn", "Zn", "Zn", "Zn", "Zn", "Zn", "Zn", "Zn", "Zn", "Zn", "Zn", "Zn", "Zn", "Co", "Zn", "Zn", "Zn", "Zn", "Zn", "Zn", "Zn", "Zn", "Zn", "Zn", "Zn", "Zn", "Zn", "Co", "Zn", "Zn", "Zn", "Zn", "Zn"], "cartesian_positions_angstrom": [[-1.83, 6.025, -15.557], [1.988, 4.717, -15.178], [-1.83, 3.463, -14.965], [-0.342, 8.1, -14.212], [0.484, 2.66, -14.126], [-3.395, 5.386, -13.56], [-0.275, 5.406, -13.476], [2.011, 6.696, -13.384], [2.037, 4.125, -12.9], [-1.781, 7.464, -12.123], [-1.93, 2.845, -11.535], [0.252, 3.947, -11.476], [-0.104, 9.573, -11.472], [-1.821, 5.257, -11.362], [0.008, 1.586, -11.308], [-2.005, 6.882, -9.703], [-0.009, 5.43, -9.67], [1.915, 6.828, -9.643], [-0.004, 10.845, -9.538], [1.92, 2.751, -7.734], [-1.898, 2.71, -7.698], [-0.01, 4.111, -7.715], [0.026, 9.498, -7.634], [-1.917, 6.812, -5.798], [1.925, 6.801, -5.768], [-3.841, 5.453, -5.751], [0.001, 5.443, -5.773], [0.0, 9.519, -3.846], [0.0, 4.08, -3.846], [1.923, 2.72, -3.846], [-1.923, 2.72, -3.846], [-1.923, 6.8, -1.923], [1.923, 6.8, -1.923], [-3.846, 5.44, -1.923], [0.0, 5.44, -1.923], [0.0, 9.519, 0.0], [0.0, 4.08, 0.0], [-1.923, 8.159, 0.0], [-1.923, 2.72, 0.0], [-1.923, 6.8, 1.923], [1.923, 6.8, 1.923], [-3.846, 5.44, 1.923], [0.0, 5.44, 1.923], [0.0, 9.519, 3.846], [0.0, 4.08, 3.846], [-1.923, 8.159, 3.846], [-1.923, 2.72, 3.846], [-1.93, 6.799, 5.77], [1.924, 6.799, 5.77], [-3.85, 5.434, 5.788], [-0.004, 5.447, 5.763], [-1.901, 2.716, 7.693], [1.887, 2.716, 7.693], [-0.006, 4.107, 7.692], [-0.006, 9.473, 7.704], [1.925, 6.797, 9.615], [-1.943, 6.798, 9.617], [-0.009, 5.421, 9.639], [-0.01, 10.814, 9.642], [-0.004, 1.426, 11.388], [-0.013, 4.015, 11.527], [-1.848, 8.156, 11.538], [1.826, 8.154, 11.537], [-0.014, 10.122, 11.957], [-0.009, 8.131, 12.88], [-0.007, 5.522, 13.426], [2.306, 6.788, 13.534], [-2.317, 6.789, 13.537], [2.366, 4.125, 14.204], [-2.382, 4.128, 14.2], [-0.009, 3.316, 14.99], [-0.005, 7.534, 15.172], [-0.006, 0.786, 15.609], [-1.383, 5.423, 16.056], [1.367, 5.421, 16.052], [-1.689, 2.567, 16.675], [1.679, 2.574, 16.675], [-0.004, 9.563, 17.005], [-0.007, 6.989, 17.548], [-0.008, 4.419, 18.1], [2.199, 5.959, 18.427], [-2.206, 5.967, 18.434], [1.36, 8.554, 19.035], [-1.371, 8.555, 19.035], [-0.014, 2.344, 19.607], [0.008, 6.476, 19.93], [-0.007, 10.626, 20.241], [-1.373, 4.41, 20.825], [1.366, 4.399, 20.839], [2.204, 6.988, 21.435], [-2.193, 7.007, 21.385], [0.012, 8.547, 21.754], [-0.013, 5.968, 22.316], [-0.026, 3.397, 22.855], [2.157, 4.954, 23.205], [-2.205, 4.982, 23.175], [1.38, 7.551, 23.806], [-1.402, 7.553, 23.764]]}, "structure_relaxed_in_r2scan": {"lattice_angstrom": [[3.846, 5.44, 0.0], [-3.846, 5.44, 0.0], [-2.033, 0.78, 39.966]], "species": ["Zn", "Zn", "Zn", "Zn", "Zn", "Zn", "Zn", "Zn", "Co", "Si", "Si", "Si", "Si", "Co", "Co", "Si", "Si", "Si", "Si", "Si", "Si", "Si", "Si", "Si", "Si", "Si", "Si", "Si", "Si", "Si", "Si", "Si", "Si", "Si", "Si", "Si", "Si", "Si", "Si", "Si", "Si", "Si", "Si", "Si", "Si", "Si", "Si", "Si", "Si", "Si", "Si", "Si", "Si", "Si", "Si", "Si", "Si", "Si", "Si", "Co", "Si", "Si", "Si", "Si", "Co", "Zn", "Zn", "Zn", "Zn", "Zn", "Zn", "Zn", "Zn", "Zn", "Zn", "Zn", "Zn", "Zn", "Co", "Zn", "Zn", "Zn", "Zn", "Zn", "Zn", "Zn", "Zn", "Zn", "Zn", "Zn", "Zn", "Zn", "Co", "Zn", "Zn", "Zn", "Zn", "Zn"], "cartesian_positions_angstrom": [[-1.837, 5.99, -15.553], [1.973, 4.713, -15.189], [-1.836, 3.47, -14.893], [-0.382, 8.057, -14.216], [0.504, 2.652, -14.172], [-3.403, 5.439, -13.515], [-0.295, 5.414, -13.395], [1.991, 6.692, -13.378], [2.01, 4.126, -12.903], [-1.8, 7.473, -12.116], [-1.93, 2.853, -11.546], [0.267, 3.942, -11.432], [-0.138, 9.598, -11.486], [-1.878, 5.241, -11.307], [-0.01, 1.606, -11.254], [-1.965, 6.907, -9.72], [0.022, 5.41, -9.646], [1.913, 6.852, -9.643], [-0.001, 10.861, -9.552], [1.934, 2.74, -7.718], [-1.895, 2.715, -7.695], [0.006, 4.099, -7.698], [0.032, 9.511, -7.648], [-1.912, 6.803, -5.789], [1.928, 6.805, -5.769], [-3.84, 5.449, -5.751], [0.009, 5.436, -5.767], [0.0, 9.519, -3.846], [0.0, 4.08, -3.846], [1.923, 2.72, -3.846], [-1.923, 2.72, -3.846], [-1.923, 6.8, -1.923], [1.923, 6.8, -1.923], [-3.846, 5.44, -1.923], [0.0, 5.44, -1.923], [0.0, 9.519, 0.0], [0.0, 4.08, 0.0], [-1.923, 8.159, 0.0], [-1.923, 2.72, 0.0], [-1.923, 6.8, 1.923], [1.923, 6.8, 1.923], [-3.846, 5.44, 1.923], [0.0, 5.44, 1.923], [0.0, 9.519, 3.846], [0.0, 4.08, 3.846], [-1.923, 8.159, 3.846], [-1.923, 2.72, 3.846], [-1.928, 6.798, 5.762], [1.922, 6.798, 5.762], [-3.85, 5.435, 5.774], [-0.003, 5.443, 5.755], [-1.906, 2.712, 7.679], [1.895, 2.711, 7.68], [-0.005, 4.09, 7.668], [-0.006, 9.478, 7.678], [1.912, 6.788, 9.588], [-1.924, 6.786, 9.59], [-0.007, 5.386, 9.611], [-0.008, 10.794, 9.628], [-0.008, 1.434, 11.358], [-0.007, 4.009, 11.5], [-1.835, 8.106, 11.516], [1.822, 8.098, 11.523], [-0.023, 10.128, 11.948], [-0.007, 8.136, 12.839], [-0.003, 5.528, 13.388], [2.316, 6.778, 13.543], [-2.318, 6.784, 13.538], [2.412, 4.133, 14.221], [-2.427, 4.14, 14.213], [-0.008, 3.301, 14.882], [-0.008, 7.522, 15.147], [-0.002, 0.788, 15.615], [-1.357, 5.434, 16.037], [1.34, 5.436, 16.032], [-1.653, 2.603, 16.666], [1.639, 2.603, 16.671], [-0.008, 9.525, 16.948], [-0.002, 6.99, 17.574], [-0.008, 4.43, 18.104], [2.223, 5.967, 18.402], [-2.23, 5.979, 18.408], [1.353, 8.58, 19.032], [-1.365, 8.573, 19.038], [-0.017, 2.359, 19.661], [0.022, 6.47, 19.957], [-0.006, 10.631, 20.25], [-1.359, 4.379, 20.894], [1.364, 4.372, 20.917], [2.238, 6.987, 21.523], [-2.208, 7.0, 21.444], [0.008, 8.537, 21.786], [-0.013, 5.98, 22.355], [-0.018, 3.443, 23.001], [2.191, 4.95, 23.28], [-2.259, 4.974, 23.23], [1.348, 7.564, 23.882], [-1.411, 7.58, 23.825]]}}], "notes_on_the_results": {"notes": ["the search could add or remove atoms at the chemical potentials given, as if from a reservoir, and the interface energy includes what that gained; had the two crystals been their only source, with pure elements left over, the same cells would give 1.15 J/m², or less if those elements reacted in turn"]}, "run_times": ["structure search with the learned potential PET-MAD (98 atoms): 779 s on 16 vCPUs (AMD EPYC).", "r²SCAN relaxation in our DFT code (98 atoms): 59 s on 16 vCPUs (Intel Xeon).", "r²SCAN single point in our DFT code (98 atoms): 371 s on 16 vCPUs (Intel Xeon)."]}